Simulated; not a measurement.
{"formula": "Sc5Ga6Al", "space_group": "Immm", "property": "altermagnetism and spin splitting", "method": {"name": "r²SCAN", "program": "dft", "known_error": "Its classing of a given order agreed with a second analysis for all 137 antiferromagnets in our tests, so it is as sure as the calculated order and structure."}, "caution": "The crystal's structure or ground state is in some doubt; see the notes after the results.", "values": {"is_altermagnet": false, "largest_spin_moment_within_a_sphere_μB": 0.26}, "structure": {"cell": {"a": 4.221, "b": 8.076, "c": 12.809}, "sites": [["Sc", "2a", 0, 0, 0], ["Sc", "4i", 0, 0, 0.3507], ["Sc", "4j", 0.5, 0, 0.169], ["Ga", "4h", 0, 0.2561, 0.5], ["Ga", "8l", 0, 0.2464, 0.171], ["Al", "2d", 0.5, 0, 0.5]], "relaxed_in": "r²SCAN", "starting_structure": "a calculated one from the Alexandria database"}, "ground_state": {"method": "r²SCAN", "program": "dft", "energy_above_hull_meV_per_atom": 105, "magnetic_order": "antiferromagnetic", "kind_of_order_is_decided_in_this_method": false}, "notes_on_the_results": {"notes": ["In the calculated order, spins are parallel out to 4.33 Å, and opposed in all of the Sc3–Sc3 pairs at 5.01 Å and in all of the Sc1–Sc3 pairs at 5.86 Å. An element's sites are numbered as they come in the structure. The real crystal's pattern can be another.", "It isn't an altermagnet, since a translation takes one spin's atoms to the other's, which makes the two spins' bands the same at every k-point. None of the orders that were searched is one.", "The remaining notes are on the crystal's structure and ground state.", "The magnetic order is undecided, since the lowest states are too close to rank with confidence. DFT often gives a metal weak moments that the real one lacks, so this one's may not be real."]}}